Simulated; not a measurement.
{"formula": "Co3Ga2Ge", "space_group": "Cmmm", "property": "shifts of the vibrations at Γ with pressure", "method": {"name": "harmonic modes at Γ, from force constants by displacements in r²SCAN, in cells with 2% less and more volume, with the shape and atoms relaxed, in the same magnetic order", "program": "The DFT code, with our own scripts for the modes and their slopes", "known_error": "In our only test on a metal, Sb, the slope was nearly twice the measured one, while in 14 insulators without moments, half of 62 measured slopes, all under 10 cm⁻¹ per GPa, were met within 0.4."}, "notes": ["A Grüneisen parameter is −d ln ν/d ln V, and a slope is that times the frequency over the bulk modulus, both at zero pressure and 0 K.", "In our tests, two codes' Grüneisen parameters differed by up to 0.15 for lines above 170 cm⁻¹, and mostly by up to 0.4 for those from 90 to 150, and none under 90 was compared. For a line near 90 cm⁻¹ that pressure softens fast, they were −5.9 and −4.4.", "In our tests on 20 non-magnetic metals in r²SCAN, 1.5 times the k-points along each axis changed the highest line's Grüneisen parameter by 3% or less in 18, and by 10 and 14% in the other two.", "The k-points can move a metal's low modes far: in our tests a denser mesh raised one by half in one metal, and made a large imaginary one real in another.", "The remaining notes are on the crystal's structure and ground state.", "r²SCAN puts the magnetic metals Cr, Fe and Co too low in energy beside many of their compounds, so one that has been made can seem unstable, most of all where that element is among its competing phases.", "r²SCAN can give a metal moments that are too large, or that the real one lacks, and can choose the wrong order."], "caution": "Some of these results are doubtful; see the notes after them.", "values": {"highest_mode_slope_cm-1_per_GPa": 3.2, "highest_mode_gruneisen_parameter": 2.23, "least_gruneisen_parameter_of_modes_from_50_cm-1": 1.2, "modes": [{"frequency_cm-1": 108, "symmetry": "B1g", "allowed_in": "Raman", "gruneisen_parameter": 1.2, "slope_cm-1_per_GPa": 0.7, "kinetic_energy_and_motion": "Co 54%, Ga 46%"}, {"frequency_cm-1": 118, "symmetry": "B3u", "allowed_in": "infrared", "gruneisen_parameter": 1.2, "slope_cm-1_per_GPa": 0.8, "kinetic_energy_and_motion": "Co 41%, Ge 40%, Ga 19%"}, {"frequency_cm-1": 133, "symmetry": "B1u", "allowed_in": "infrared", "gruneisen_parameter": 3.2, "slope_cm-1_per_GPa": 2.3, "kinetic_energy_and_motion": "Co 78%"}, {"frequency_cm-1": 139, "symmetry": "B3g", "allowed_in": "Raman", "gruneisen_parameter": 2.5, "slope_cm-1_per_GPa": 1.9, "kinetic_energy_and_motion": "Ga 66%, Co 34%"}, {"frequency_cm-1": 165, "symmetry": "B1u", "allowed_in": "infrared", "gruneisen_parameter": 2.6, "slope_cm-1_per_GPa": 2.3, "kinetic_energy_and_motion": "Ge 55%, Ga 25%, Co 21%; stretches Co–Ge"}, {"frequency_cm-1": 171, "symmetry": "Ag", "allowed_in": "Raman", "gruneisen_parameter": 1.5, "slope_cm-1_per_GPa": 1.4, "kinetic_energy_and_motion": "Co 58%, Ga 42%"}, {"frequency_cm-1": 172, "symmetry": "B2u", "allowed_in": "infrared", "gruneisen_parameter": 1.77, "slope_cm-1_per_GPa": 1.6, "kinetic_energy_and_motion": "Co 66%, Ge 23%"}, {"frequency_cm-1": 182, "symmetry": "B3g", "allowed_in": "Raman", "gruneisen_parameter": 2.46, "slope_cm-1_per_GPa": 2.4, "kinetic_energy_and_motion": "Co 66%, Ga 34%"}, {"frequency_cm-1": 217, "symmetry": "B2u", "allowed_in": "infrared", "gruneisen_parameter": 2.6, "slope_cm-1_per_GPa": 3.0, "kinetic_energy_and_motion": "Ga 52%, Co 48%"}, {"frequency_cm-1": 218, "symmetry": "B3u", "allowed_in": "infrared", "gruneisen_parameter": 2.61, "slope_cm-1_per_GPa": 3.1, "kinetic_energy_and_motion": "Co 56%, Ge 30%; stretches Co–Ge"}, {"frequency_cm-1": 228, "symmetry": "B1u", "allowed_in": "infrared", "gruneisen_parameter": 2.36, "slope_cm-1_per_GPa": 2.9, "kinetic_energy_and_motion": "Co 56%, Ga 27%, Ge 18%; stretches Co–Ge"}, {"frequency_cm-1": 232, "symmetry": "Ag", "allowed_in": "Raman", "gruneisen_parameter": 2.45, "slope_cm-1_per_GPa": 3.0, "kinetic_energy_and_motion": "Ga 58%, Co 42%"}, {"frequency_cm-1": 256, "symmetry": "B2u", "allowed_in": "infrared", "gruneisen_parameter": 1.99, "slope_cm-1_per_GPa": 2.7, "kinetic_energy_and_motion": "Ge 58%, Co 41%; stretches Co–Ge"}, {"frequency_cm-1": 257, "symmetry": "B3u", "allowed_in": "infrared", "gruneisen_parameter": 2.32, "slope_cm-1_per_GPa": 3.2, "kinetic_energy_and_motion": "Co 57%, Ga 32%; stretches Co–Ge"}, {"frequency_cm-1": 266, "symmetry": "B1g", "allowed_in": "Raman", "gruneisen_parameter": 2.23, "slope_cm-1_per_GPa": 3.2, "kinetic_energy_and_motion": "Ga 54%, Co 46%"}], "bulk_modulus_GPa": 186, "percent_change_of_axes_for_1_percent_of_volume": {"a": 0.33, "b": 0.34, "c": 0.32}}, "structure": {"cell": {"a": 4.045, "b": 12.151, "c": 2.857}, "sites": [["Co", "2a", 0, 0, 0], ["Co", "4i", 0, 0.3396, 0], ["Ga", "4j", 0, 0.1706, 0.5], ["Ge", "2c", 0.5, 0, 0.5]], "relaxed_in": "r²SCAN", "starting_structure": "a calculated one from the Alexandria database"}, "ground_state": {"method": "r²SCAN", "program": "dft", "energy_above_hull_meV_per_atom": 56, "magnetic_order": "ferromagnetic"}, "notes_on_the_results": {"notes": ["If it's really a metal, free electrons largely hide the infrared lines.", "A separate calculation of its harmonic spectrum, by frozen waves, found no imaginary mode at its own wavevectors."]}, "run_times": {"this_property": ["r²SCAN relaxation in a fixed cell, 8 runs (6 atoms, 1,188 k-points, spin-polarised): from 10 s (1 step) to 34 s (3 steps) on 16 vCPUs, summing to 2.2 min.", "r²SCAN finite-difference Γ-point phonons with their ground state, 3 runs (6 atoms, 1,188 k-points, spin-polarised): 5.3 to 5.9 min each on 16 vCPUs (AMD EPYC), summing to 17 min.", "Together these used 5.1 vCPU-hours."]}}